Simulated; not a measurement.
{"film": "Ni", "face": "Ni(111)", "precursor": "NiCp2", "co_reactants": ["NH3", "H2"], "abbreviations": {"CpH": "cyclopentadiene, C5H6", "Cp": "cyclopentadienyl, C5H5"}, "about": "A calculated cycle of thermal atomic layer deposition (ALD), in growth on one face of the film itself, so it says nothing of nucleation on another material. Its values are calculated, and use a measurement only where they say so. The precursor and the process may never have been tried, and volatility wasn't calculated. * marks an adsorbed species, (g) a gas and (s) a solid. Formulas show which atoms are joined, and no multiple bonds.", "caveat": "In rev-vdW-DF2's tests of this slab with Cl, CO and an adatom, a finer k-mesh than the energies' moved an energy of adsorption by up to 0.01 eV (0.8%), a wider cell (where the site was the same) by 0.007 eV (0.4%), and more held layers by 0.01 eV (0.6%), where the percentages are of those energies' mean size. r²SCAN+rVV10 makes the clean slab a stronger magnet than rev-vdW-DF2 does (0.81 μB an atom against 0.65), and can stand apart on it: counted from CH₄ and H₂, it puts a C atom 0.48 eV higher, against at most 0.13 on the pure metals without spin.", "series": ["Thermal ALD on Ni(111) with NH3 and then H2, in which the metal's precursor changes", "Thermal ALD on Ni(111) from NiCp2, in which the co-reactant changes", "Thermal ALD from NiCp2 and NH3 and then H2, in which the film or its face changes"], "conditions": "NiCp2 at 10 Pa for 2 s, then NH3 at 100 Pa for 10 s, then H2 at 100 Pa for 10 s, each followed by 5 s in vacuum.", "method": {"slab": "The slab was cut from the crystal at rev-vdW-DF2's lattice (a = 3.497 Å), and is 6.1 Å thick, with its lowest 50% of atoms held. It's a magnet in rev-vdW-DF2, with up to 0.7 μB on an atom, and the learned potentials that proposed its structures take no spin.", "dft": "Plane-wave PAW DFT in our DFT code. Each adsorbed fragment and each step was calculated alone on a slab about 11 to 14 Å wide. Learned potentials proposed poses and paths, and rev-vdW-DF2 gave the structures and the adsorbates' harmonic vibrations. r²SCAN+rVV10, optB88-vdW and RPBE are single points on those. optB88-vdW is close kin to rev-vdW-DF2, so their agreement shows little. RPBE has no dispersion, and can leave a molecule unbound on those structures, which acts as a false barrier to its landing, so its kinetics means little for bulky precursors.", "network": "The steps were listed by rule: the loss of each ligand, the scissions of small fragments, chosen transfers of H and of ligands, and the ways to volatile products. A step outside that list may be faster. A metal complex or silane that any of our cycles doses is taken only in the pose in which it lands, even where a step makes it on the face. Some have a form that is lower by 0.2 to about 2 eV, so such a step can be far too slow. A larger ligand breaks down only by the one or two routes that a rough search with the learned potential PET-MAD found easiest, and takes H in one order. That choice matters: for one Ru precursor, adding other cycles' carbon fragments cut the growth 7 to 600 times, and the precursor's own deposition thousands of times.", "rates": "Harmonic transition-state theory, on the adsorbates' own modes less a saddle's lowest, with those under 50 cm⁻¹ raised to that, and ideal gases with their full entropy. There's no tunnelling, and equivalent paths count once. Diffusion and a molecule's landing in its adsorbed state are assumed to have no barrier. An atom joins or leaves a solid, with no barrier, as a bare adatom. On a flat face a lone one usually lies well above the solid, so the last ligand may leave more easily at a real step or island. A metal atom can also do so with one of the face's O, as at a kink, and in a further run with one halogen. Either can give etching, which may or may not be real. Where DFT's layers of a compound film's own elements, or of Al or Zn, gather into islands, atoms also pass straight between those and the solids, which can speed etching as well as growth, though a step's values are a lone adatom's. Other atoms first have to leave theirs.", "simulation": "Our own mean-field rate equations, with 15 sites a nm² and nothing fitted to measurements, ran from the clean face for up to 100 cycles. Residues can go on building up for thousands, so even a growth that isn't marked as still changing may later fall, or stop. By-products never return, one with a metal, Si or B but no C or H leaves no faster than its vapour pressure in that functional allows (where it isn't also a reactant, and the calculated solids and 100 Pa of O2 can make it up; RPBE's is often many powers of ten above the others', and can give false etching), and the face keeps its structure. In a cycle, residues stay on top and block the face, and a solid that their chemical potentials favour is only noted. The precursor was also run by itself, on the steps that all its cycles on this face share, and once more with its metal's carbides, nitrides, oxides and phosphides free to grow and one atomic layer of the film within reach. Any carbon of its own can also become graphite, with no barrier, in a third such run, and in no other. In those three its own O, and its N except on a nitride, are crowded as its other fragments are. No other solid has a surface of its own, so the model can miss the growth of an oxide that ends a real window. The cycles ended sooner only where they repeated exactly, or were very slow to integrate. Any others are marked as still changing if their deposit varied by over 5% plus 0.005 atoms a nm² in the last 30, unless they swing. A swing's mean can depend on the time steps. Bare foreign adatoms that are under 1e-20 a site name no solid, unless the face also holds islands of them, or bare carbon chains.", "crowding": "A fragment's binding weakens as in DFT's layers of it, or of one with the same two or more atoms other than H, and steeply beyond the densest, which a small cell can make too sharp for a large ligand. Any other, and NH3, is raised by the layer's spreading pressure times its van der Waals footprint, and if it's volatile by at most its binding. Any attraction in DFT's layers is left out, unless single atoms gather into islands. A gas with a calculated vapour pressure counts as volatile above 1e-4 Pa, a sharp switch that can itself start or stop the growth. Only this cycle's own layers lend their curves, so another cycle on this face may crowd the same fragment differently. A molecule that may lie on top of the layer takes almost no room, so one that evaporates slowly can pile up past a layer. A metal complex's saddle is raised as its reactants are, and any other by the mean of its two sides. There are no hydrogen bonds between unlike species, so NH3 and H2O are hindered too much. In 5678 of our rev-vdW-DF2 calculations of a fragment or a saddle in a layer of another, made after this rule was chosen, the mean rise was 0.52 eV, and 0.80 eV by this rule, whose mean error was 0.50 eV (77% of the rises' mean size). 40% of those layers were of O, CO, Cl or F, and 75% on pure metals. A full layer can jam, since a step's products need their whole size in it, which can give a false lack of growth. Growth can be very sensitive to those sizes: making one residue 7% smaller cut one cycle's a hundredfold, and giving fragments that differ only in H their own sizes, in place of one, moved some onsets by over 200 K, in several functionals alike. The model also assumes that H crowds only H, that bare metal atoms crowd only each other, that a co-reactant's own O, N, halogen, Si, B, Al or Zn species crowd only each other (but for O beside a halide or oxide precursor), and that all the rest crowd each other. In DFT's layers those groups do crowd each other. The assumption stands in for a real layer's defects and for reactions on top of it, so the groups' amounts can add up to more than a real face holds. One further run has a single group. Where a layer was calculated in two cells, and its lone fragment binds more strongly in the wider one than in the narrower, that gain is left out, as is any smaller repulsion."}, "checks_against_measurements": ["This model missed our pass mark against published processes (70% of each outcome right, and temperatures within 50 K, better than guessing their median and 75% in order). So did an earlier version, whose cases guided its changes. It ran at its own doses, on flat faces, and is fitted to no case, but wasn't built blind to any. Growth counted, self-limited or not, at any temperature that the paper tried, unless one foreign solid stayed favoured. The figures are rev-vdW-DF2's. Its new cases are too few for a pass. Of 6 processes that grew the metal, it grew it in 3, but all of those are just old cases with one more dose. In 6 that grew an oxide or a nitride, it grew no metal, but nothing else either. For 7 precursors, its temperatures of decomposition were a mean 219 K from the published ones (42% of the absolute temperature; +162 K with its sign), or 120 K (23%; +40 K) if their carbon can become graphite, against 85 K for guessing their median. Many of the published ones are only upper bounds, and one is disputed. On the old cases, which are no test of the changes, it grew the metal in 19 of the 24 that did (RPBE in 4, and rev-vdW-DF2 in 2 if every adsorbate crowds every other), and wrongly in 3 of the 11 that didn't. It was off by 78 K (16%; +58 K) in 18 lowest reported temperatures of growth, against 47 K for guessing, and by 267 K (50%; +255 K) in 8 of decomposition, or 126 K (24%; +37 K) with graphite, against 86 K. Temperatures outside 50 to 650 °C count as those ends, and without graphite 9 of the 15 precursors didn't decompose below 650 °C. Most of the processes that grew the metal burn the ligands of Ru, Rh or Ir, and none confirms the model's growth from a chloride, or of a silicide or an aluminide.", "The model also missed our pass mark on published processes for Co, Cu, Ni, Pt, W and four nitrides, with no silicide or aluminide among them. They were listed beforehand, but the model was then changed after runs on closely related cycles, and a few weren't calculated. In rev-vdW-DF2 it grew the metal in 13 of 15 that did (7 if every adsorbate crowds every other, and 4 in RPBE), though two of those were only a Cu precursor's own decomposition. The count stayed at 13 until more of nitrogen's steps were added, which made it 14, but that came after these results had been seen, so the gain is no test. It grew the metal in just 2 of 12 more that had been set aside as poorer tests. It grew a conducting nitride in 2 of 10 that did, and only from 450 °C. Of 28 that gave an oxide, another nitride or nothing, it wrongly grew the conductor in 11 (4 with that crowding), and nothing in 14. With O₂ or O₃ as the only co-reactant, all 12 processes of Co, Cu, Ni and W really gave oxides, but it gave the metal in 7. It was off by a mean 122 K (23% of the absolute temperature; +89 K with its sign) in 11 lowest reported temperatures of growth, most of all on the nitrides, against 79 K for guessing their median. In 11 temperatures of decomposition, many only bounds and none on Cu or Ni, it was off by 264 K (51%; +264 K), or 135 K (26%; +84 K) with graphite, against 66 K. Those figures count as 650 °C the 2 that didn't grow below that, and the 7 that didn't decompose (1 with graphite).", "Against the tabulated enthalpies of 26 whole reactions of 12 precursors (halides, carbonyls and RuO₄), for each molecule of precursor, the mean absolute error was 1.57 eV (47% of the mean size) in rev-vdW-DF2, 1.59 (47%) in r²SCAN+rVV10, 1.94 (57%) in optB88-vdW and 1.76 (52%) in RPBE. Every one was too far uphill in every method, so the methods' spread doesn't show this error. VASP repeated three of them in all but RPBE, and was a further 0.05 to 0.36 eV uphill (2% to 13% of the error). In rev-vdW-DF2, 93 differences between them of over 0.3 eV (5.1 on average) were 15% off, and 95% had the right sign. So rev-vdW-DF2 missed our pass mark (0.5 eV and 15%). For 3 that burn two precursors' ligands, the mean absolute error was 5.53 eV (8.9% of the mean size) in rev-vdW-DF2, 4.46 (7.1%) in r²SCAN+rVV10, 5.67 (9.1%) in optB88-vdW and 4.88 (7.8%) in RPBE. So rev-vdW-DF2 missed our pass mark (the same).", "Against 15 barriers of small molecules on Ru, Rh, Ir and NiAl, derived from measurements (three are those of functionals that match molecular beams, one of them RPBE), the mean absolute error was 0.41 eV (46% of the mean size) in rev-vdW-DF2, 0.50 (55%) in r²SCAN+rVV10, 0.35 (39%) in optB88-vdW and 0.16 (18%) in RPBE. On average rev-vdW-DF2 put the 7 from the gas 0.56 eV (77%) too low, the 5 splittings on the surface 0.29 eV (31%) too low and the 3 recombinations 0.28 eV (22%) too high. In rev-vdW-DF2, 29 differences between them of over 0.2 eV (0.87 on average) were 58% off, and 86% had the right sign. So rev-vdW-DF2 missed our pass mark (0.2 eV and 25%, with differences under 50% off and 85% right in sign). RPBE met it. Trends between faces are barely tested. No measured case had a halogen, a precursor or a large ligand, or was on Mo or a silicide.", "Against 9 binding energies of H, O and small molecules on Ru, Rh and Ir, derived from measurements, the mean absolute error was 0.33 eV (29% of the mean size) in rev-vdW-DF2, 0.49 (43%) in r²SCAN+rVV10, 0.33 (29%) in optB88-vdW and 0.29 (25%) in RPBE. In rev-vdW-DF2, all of them were too strong. RPBE's error is mostly that of NH₃ and two alkanes, which it binds too weakly or not at all. In rev-vdW-DF2, 7 differences between them of over 0.2 eV (0.61 on average) were 25% off, and 100% had the right sign. So rev-vdW-DF2 missed our pass mark (0.2 eV and 25%, with differences under 50% off and 85% right in sign). Trends between faces are barely tested. No measured case had a halogen, a precursor or a large ligand, or was on Mo or a compound."], "this_network": {"fragments": 67, "steps": {"with a saddle": 88, "with no saddle on their lowest proposed path": 1, "with an estimated top": 2}, "layers": 13}, "how_steps_are_given": "Each functional's list is the reaction energy and the barrier (electronic, in eV), and log10 of the rate constant per second at 200, 300 and 400 °C. All are for the bare face, and count from reactants that lie apart, so crowding changes them. A rate is the constant times each reactant's coverage, and a landing's is for one site at its dose's pressure. The bonds and the prefactor are rev-vdW-DF2's, and the prefactor goes with the electronic barrier at 300 °C. The lists of fastest steps rank only scissions, chosen transfers and desorption, and not additions or most other reverse steps, which may be faster.", "cycle": {"simulation": "rev-vdW-DF2's at 350 °C", "outcome": "self-limited growth", "its last cycle's balance for each Ni atom, to two figures, without traces but with side reactions, which an endless supply of gas can make huge": "NiCp2(g) + 62 NH3(g) → Ni(s) + 10 HCN(g) + 92 H2(g) + 26 N2(g)", "route": "One closed route along that cycle's net flows, for one unit of Ni. Others run beside it, so its net reaction needn't be the balance. On balance this route takes up no H2.", "net": {"reaction": "NiCp2(g) + 10 NH3(g) → Ni(s) + 10 HCN(g) + 15 H2(g)", "electronic energy, and free energy at 200, 300 and 400 °C with each gas at 1 bar, in eV": {"rev-vdW-DF2": [19.19, 6.79, 4.93, 3.03], "r²SCAN+rVV10": [21.79, 9.39, 7.53, 5.62], "optB88-vdW": [18.1, 5.7, 3.84, 1.93], "RPBE": [18.06, 5.66, 3.79, 1.89]}, "agreement": "The functionals agree on the sign at 300 °C, where they differ by up to 3.74 eV, or 74% of its mean size.", "by_other_methods": {"about": "Enthalpy at 298 K, partly from measurement. The gases and the solid's free atoms are in each method, in Gaussians, with rev-vdW-DF2's vibrations. The atoms condense by their elements' measured enthalpies of sublimation (CRC Handbook, 2000), and a compound forms from its elements in rev-vdW-DF2. It has no spin–orbit coupling, whose lowering of a heavy atom would put deposition further downhill. No rate or simulation uses it. Against the tabulated enthalpies of 12 reductions of gaseous halides and oxides by H₂, the mean absolute error was 0.46 eV (20% of the mean size) in ωB97M-V, 0.55 (23%) in ωB97M(2) and 0.35 (15%) in CCSD(T). So ωB97M-V missed our pass mark (0.5 eV and 15%). On the 26 reactions by which the slabs' methods were checked, the mean absolute error was 0.72 eV (21% of the mean size) in ωB97M-V, 0.85 (25%) in ωB97M(2) and 0.32 (9.4%) in CCSD(T). On the 3 that burn ligands, the mean absolute error was 1.68 eV (2.7% of the mean size) in ωB97M-V, 1.68 (2.7%) in ωB97M(2) and 0.32 (2.1%) in CCSD(T) (on the 1 that gave a value). No scored case had Rh or Ir. The double hybrid ωB97M(2) can break down on Ni and Co complexes: it gives 4.0 eV for Ni(CO)4 → Ni + 4 CO, over twice CCSD(T)'s 1.9. No scored case had Co.", "enthalpy_at_25_°C_eV": {"CCSD(T)": 15.45, "ωB97M-V": 16.24, "ωB97M(2)": 16.25}}}, "doses": [{"dose": "NiCp2", "sum": "NiCp2(g) → Ni(s) + 2 CCHCCHC* + 3 H2(g)", "steps": [{"step": "NiCp2(g) → NiCp2*", "rev-vdW-DF2": [-1.74, 0.0, 3.8, 3.7, 3.7], "r²SCAN+rVV10": [-1.64, 0.0, 3.8, 3.7, 3.7], "optB88-vdW": [-1.64, 0.0, 3.8, 3.7, 3.7], "RPBE": [0.05, 0.05, -1.2, -1.0, -0.8]}, {"step": "NiCp2* → Ni(Cp)* + (Cp)*", "note": "Its top isn't a converged saddle, but is held where a learned potential's was.", "rev-vdW-DF2": [-1.81, 0.5, 7.1, 7.9, 8.4], "r²SCAN+rVV10": [-1.78, 0.47, 7.4, 8.1, 8.7], "optB88-vdW": [-1.85, 0.55, 6.5, 7.4, 8.0], "RPBE": [-1.52, 0.67, 5.3, 6.4, 7.2], "log10_prefactor": 12.2}, {"step": "Ni(Cp)* → Ni* + (Cp)*", "rev-vdW-DF2": [0.13, 0.41, 8.2, 8.8, 9.2], "r²SCAN+rVV10": [0.18, 0.49, 7.2, 8.0, 8.6], "optB88-vdW": [0.22, 0.5, 7.1, 7.9, 8.5], "RPBE": [0.79, 1.14, 0.3, 2.3, 3.7], "bonds_at_the_saddle": "Ni–C 2.63 Å", "log10_prefactor": 12.3}, {"step": "(Cp)* → CHCHCHCHCH*", "times": "2", "rev-vdW-DF2": [0.52, 0.9, 3.6, 5.2, 6.3], "r²SCAN+rVV10": [0.49, 0.91, 3.6, 5.1, 6.3], "optB88-vdW": [0.61, 0.97, 2.9, 4.6, 5.8], "RPBE": [0.7, 1.02, 2.4, 4.2, 5.4], "bonds_at_the_saddle": "C–C 2.04 Å", "log10_prefactor": 13.2}, {"step": "CHCHCHCHCH* → CHCHCCHCH* + H*", "times": "2", "rev-vdW-DF2": [-0.2, 0.35, 10.6, 11.0, 11.4], "r²SCAN+rVV10": [-0.29, 0.24, 11.8, 12.1, 12.2], "optB88-vdW": [-0.19, 0.39, 10.2, 10.7, 11.1], "RPBE": [-0.16, 0.39, 10.1, 10.7, 11.1], "bonds_at_the_saddle": "C–H 1.65 Å", "log10_prefactor": 14.1}, {"step": "CHCHCCHCH* → CHCHCCHC* + H*", "times": "2", "rev-vdW-DF2": [0.1, 0.72, 6.6, 7.8, 8.6], "r²SCAN+rVV10": [0.14, 0.75, 6.3, 7.5, 8.4], "optB88-vdW": [0.15, 0.77, 6.0, 7.3, 8.2], "RPBE": [0.17, 0.8, 5.7, 7.0, 7.9], "bonds_at_the_saddle": "C–H 1.79 Å", "log10_prefactor": 14.1}, {"step": "CHCHCCHC* → CCHCCHC* + H*", "times": "2", "rev-vdW-DF2": [0.12, 0.75, 6.4, 7.6, 8.4], "r²SCAN+rVV10": [0.19, 0.8, 5.8, 7.1, 8.0], "optB88-vdW": [0.17, 0.81, 5.8, 7.1, 8.0], "RPBE": [0.2, 0.84, 5.4, 6.8, 7.8], "bonds_at_the_saddle": "C–H 1.80 Å", "log10_prefactor": 14.2}, {"step": "2 H* → H2*, with no saddle by assumption", "times": "3", "note": "Many starts of H2* fell apart as they relaxed on the learned potential PET-MAD, so the simulation lets it split and rejoin with no saddle, beside any path that has one. DFT didn't test that.", "reaction_energy_eV": {"rev-vdW-DF2": 0.82, "r²SCAN+rVV10": 0.85, "optB88-vdW": 0.79, "RPBE": 0.76}}, {"step": "H2* → H2(g)", "times": "3", "rev-vdW-DF2": [0.26, 0.26, 11.8, 12.2, 12.4], "r²SCAN+rVV10": [0.35, 0.35, 10.9, 11.4, 11.7], "optB88-vdW": [0.2, 0.2, 12.5, 12.7, 12.9], "RPBE": [0.0, 0.0, 13.0, 13.1, 13.1], "log10_prefactor": 14.4}, {"step": "Ni* → Ni(s)", "reaction_energy_eV": {"rev-vdW-DF2": -1.17, "r²SCAN+rVV10": -1.26, "optB88-vdW": -1.11, "RPBE": -1.05}}]}, {"dose": "NH3", "sum": "2 CCHCCHC* + 10 NH3(g) → 10 HCN(g) + 12 H2(g)", "steps": [{"step": "CCHCCHC* → CCHC* + CHC*", "times": "2", "rev-vdW-DF2": [0.48, 1.47, -1.6, 1.1, 3.0], "r²SCAN+rVV10": [0.52, 1.54, -2.3, 0.5, 2.5], "optB88-vdW": [0.52, 1.48, -1.6, 1.1, 2.9], "RPBE": [0.51, 1.53, -2.2, 0.6, 2.6], "bonds_at_the_saddle": "C–C 2.15 Å", "log10_prefactor": 14.0}, {"step": "CCHC* → CHC* + C*", "times": "2", "rev-vdW-DF2": [0.23, 1.26, 0.3, 2.6, 4.2], "r²SCAN+rVV10": [0.21, 1.19, 1.1, 3.3, 4.8], "optB88-vdW": [0.25, 1.28, 0.1, 2.5, 4.1], "RPBE": [0.34, 1.33, -0.3, 2.1, 3.8], "bonds_at_the_saddle": "C–C 2.03 Å", "log10_prefactor": 13.8}, {"step": "NH3(g) → NH3*", "times": "10", "rev-vdW-DF2": [-0.98, 0.0, 5.3, 5.2, 5.2], "r²SCAN+rVV10": [-1.05, 0.0, 5.3, 5.2, 5.2], "optB88-vdW": [-0.99, 0.0, 5.3, 5.2, 5.2], "RPBE": [-0.47, 0.0, 5.3, 5.2, 5.2]}, {"step": "CHC* → CH* + C*", "times": "4", "rev-vdW-DF2": [0.44, 1.3, -0.6, 1.7, 3.4], "r²SCAN+rVV10": [0.66, 1.51, -2.8, -0.1, 1.8], "optB88-vdW": [0.42, 1.31, -0.7, 1.6, 3.3], "RPBE": [0.5, 1.35, -1.1, 1.3, 3.1], "bonds_at_the_saddle": "C–C 1.96 Å", "log10_prefactor": 13.2}, {"step": "CH* → C* + H*", "times": "4", "rev-vdW-DF2": [0.43, 1.3, 0.7, 3.0, 4.5], "r²SCAN+rVV10": [0.42, 1.27, 1.0, 3.2, 4.7], "optB88-vdW": [0.48, 1.36, 0.1, 2.5, 4.1], "RPBE": [0.58, 1.43, -0.7, 1.8, 3.5], "bonds_at_the_saddle": "C–H 1.73 Å", "log10_prefactor": 14.4}, {"step": "NH3* + N* → NH2* + NH*", "times": "10", "rev-vdW-DF2": [-0.27, 0.93, 3.7, 5.1, 6.2], "r²SCAN+rVV10": [-0.42, 0.9, 4.0, 5.3, 6.3], "optB88-vdW": [-0.25, 0.94, 3.6, 5.1, 6.1], "RPBE": [-0.13, 0.98, 3.1, 4.7, 5.7], "bonds_at_the_saddle": "N–H 1.16 Å, N–H 1.55 Å", "log10_prefactor": 13.3}, {"step": "NH2* → NH* + H*", "times": "10", "rev-vdW-DF2": [-0.38, 0.74, 7.2, 8.2, 9.0], "r²SCAN+rVV10": [-0.31, 0.8, 6.5, 7.7, 8.5], "optB88-vdW": [-0.32, 0.82, 6.3, 7.5, 8.3], "RPBE": [-0.23, 0.87, 5.7, 7.0, 8.0], "bonds_at_the_saddle": "N–H 1.36 Å", "log10_prefactor": 14.7}, {"step": "NH* → H* + N*", "times": "20", "rev-vdW-DF2": [0.29, 1.37, 0.8, 3.1, 4.7], "r²SCAN+rVV10": [0.36, 1.47, -0.3, 2.2, 3.9], "optB88-vdW": [0.32, 1.43, 0.2, 2.6, 4.3], "RPBE": [0.35, 1.4, 0.5, 2.8, 4.4], "bonds_at_the_saddle": "N–H 1.39 Å", "log10_prefactor": 15.1}, {"step": "C* + N* → CN*", "times": "10", "rev-vdW-DF2": [-0.42, 1.44, -1.7, 1.0, 2.8], "r²SCAN+rVV10": [-0.78, 1.46, -1.9, 0.7, 2.6], "optB88-vdW": [-0.45, 1.45, -1.8, 0.9, 2.7], "RPBE": [-0.55, 1.4, -1.2, 1.3, 3.1], "bonds_at_the_saddle": "C–N 1.88 Å", "log10_prefactor": 13.6}, {"step": "CN* + H* → HCN*", "times": "10", "rev-vdW-DF2": [-0.07, 1.0, 3.3, 5.2, 6.5], "r²SCAN+rVV10": [0.06, 1.1, 2.3, 4.3, 5.7], "optB88-vdW": [-0.07, 1.02, 3.1, 5.0, 6.3], "RPBE": [-0.09, 1.0, 3.3, 5.2, 6.5], "bonds_at_the_saddle": "C–H 1.66 Å", "log10_prefactor": 13.9}, {"step": "HCN* → HCN(g)", "times": "10", "rev-vdW-DF2": [1.7, 1.7, -0.9, 2.2, 4.3], "r²SCAN+rVV10": [1.92, 1.92, -3.2, 0.3, 2.7], "optB88-vdW": [1.55, 1.55, 0.7, 3.5, 5.4], "RPBE": [0.83, 0.83, 8.3, 9.8, 10.8], "log10_prefactor": 17.1}, {"step": "2 H* → H2*, with no saddle by assumption", "times": "12", "values": "as above"}, {"step": "H2* → H2(g)", "times": "12", "values": "as above"}]}]}, "competing_reactions": {"fastest_steps_of_each_reactant_and_ligand": {"NiCp2*": [{"step": "NiCp2* → Ni(Cp)* + (Cp)*", "values": "as above"}, {"step": "NiCp2* → Ni(cyclo[CCHCHCHCH])(Cp)* + H*", "rev-vdW-DF2": [-1.88, 0.82, 5.7, 7.0, 7.9], "r²SCAN+rVV10": [-1.97, 0.91, 4.8, 6.2, 7.3], "optB88-vdW": [-1.82, 0.93, 4.6, 6.1, 7.1], "RPBE": [-1.21, 1.05, 3.4, 5.0, 6.2], "bonds_at_the_saddle": "C–H 1.69 Å", "log10_prefactor": 14.2}, {"step": "NiCp2* + H* → Ni(Cp)* + CpH*", "note": "Its top isn't a converged saddle, but is held where a learned potential's was.", "rev-vdW-DF2": [-1.16, 5.4, 6.5, 7.3], "r²SCAN+rVV10": [-1.06, 0.61, 6.2, 7.2, 7.9], "optB88-vdW": [-1.27, 0.73, 4.9, 6.2, 7.0], "RPBE": [-1.0, 0.9, 3.1, 4.6, 5.7], "log10_prefactor": 12.5}, {"step": "NiCp2* → NiCp2(g)", "rev-vdW-DF2": [1.74, 1.74, -1.2, 2.0, 4.2], "r²SCAN+rVV10": [1.64, 1.64, 0.0, 2.9, 4.9], "optB88-vdW": [1.64, 1.64, -0.1, 2.9, 4.9], "RPBE": [-0.05, 0.0, 13.0, 13.1, 13.1], "log10_prefactor": 17.3}], "NH3*": [{"step": "NH3* → NH3(g)", "rev-vdW-DF2": [0.98, 0.98, 5.8, 7.3, 8.4], "r²SCAN+rVV10": [1.05, 1.05, 5.0, 6.7, 7.9], "optB88-vdW": [0.99, 0.99, 5.7, 7.3, 8.4], "RPBE": [0.47, 0.47, 11.1, 11.8, 12.2], "log10_prefactor": 15.9}, {"step": "NH3* + N* → NH2* + NH*", "values": "as above"}, {"step": "NH3* + NH* → 2 NH2*", "rev-vdW-DF2": [0.4, 1.18, 1.1, 3.0, 4.4], "r²SCAN+rVV10": [0.25, 1.05, 2.5, 4.2, 5.4], "optB88-vdW": [0.39, 1.19, 1.1, 3.0, 4.4], "RPBE": [0.45, 1.22, 0.8, 2.7, 4.1], "bonds_at_the_saddle": "N–H 1.16 Å, H–N 1.51 Å", "log10_prefactor": 13.4}, {"step": "NH3* → NH2* + H*", "rev-vdW-DF2": [0.02, 1.26, 0.5, 2.5, 4.0], "r²SCAN+rVV10": [-0.06, 1.28, 0.3, 2.4, 3.9], "optB88-vdW": [0.07, 1.32, -0.2, 2.0, 3.5], "RPBE": [0.22, 1.45, -1.5, 0.9, 2.6], "bonds_at_the_saddle": "N–H 1.50 Å", "log10_prefactor": 13.6}], "H2*": [{"step": "H2* → 2 H*", "rev-vdW-DF2": [-0.82, 0.07, 13.0, 13.1, 13.1], "r²SCAN+rVV10": [-0.85, 0.07, 13.0, 13.1, 13.1], "optB88-vdW": [-0.79, 0.1, 12.8, 12.9, 12.9], "RPBE": [-0.76, 0.09, 12.9, 13.0, 13.0], "bonds_at_the_saddle": "H–H 1.13 Å", "log10_prefactor": 13.7}, {"step": "H2* → H2(g)", "values": "as above"}], "(Cp)*": [{"step": "(Cp)* → CHCHCHCHCH*", "values": "as above"}, {"step": "(Cp)* → cyclo[CCHCHCHCH]* + H*", "rev-vdW-DF2": [0.67, 1.19, 2.2, 4.2, 5.6], "r²SCAN+rVV10": [1.25, 1.6, 3.7, 5.1], "optB88-vdW": [0.72, 1.24, 1.6, 3.7, 5.2], "RPBE": [0.74, 1.28, 1.2, 3.4, 4.9], "bonds_at_the_saddle": "C–H 1.89 Å", "log10_prefactor": 14.7}]}, "the_precursor_alone": {"about": "One dose and purge of the precursor on the clean face at 400 °C, in rev-vdW-DF2's simulation.", "gases_given_off_less_taken_up_per_nm2": {"H2(g)": 4.8, "NiCp2(g)": -1.7, "C2H2(g)": 0.012}, "left_on_each_nm2": {"CCHCHC*": 1.9, "CCHCCHC*": 0.88, "CCHC*": 0.85, "CHCCHC*": 0.72}, "one_of_its_routes": "NiCp2(g) → Ni(s) + 2 CCHCCHC* + 3 H2(g)", "steps": [{"step": "NiCp2(g) → NiCp2*", "values": "as above"}, {"step": "NiCp2* → Ni(Cp)* + (Cp)*", "values": "as above"}, {"step": "Ni(Cp)* → Ni* + (Cp)*", "values": "as above"}, {"step": "(Cp)* → CHCHCHCHCH*", "times": "2", "values": "as above"}, {"step": "CHCHCHCHCH* → CHCHCCHCH* + H*", "times": "2", "values": "as above"}, {"step": "CHCHCCHCH* → CHCHCCHC* + H*", "times": "2", "values": "as above"}, {"step": "CHCHCCHC* → CCHCCHC* + H*", "times": "2", "values": "as above"}, {"step": "2 H* → H2*, with no saddle by assumption", "times": "3", "values": "as above"}, {"step": "H2* → H2(g)", "times": "3", "values": "as above"}, {"step": "Ni* → Ni(s)", "values": "as above"}]}, "by_thermodynamics": {"about": "Each reactant's most favourable overall reaction by itself or with the film, whatever its rate, among the calculated solids and this network's gases, by rev-vdW-DF2's free energy at 300 °C.", "NiCp2": {"reaction": "NiCp2(g) → Ni(s) + 15/2 C(s) + 5/2 CH4(g)", "electronic energy, and free energy at 200, 300 and 400 °C with each gas at 1 bar, in eV": {"rev-vdW-DF2": [-5.53, -6.18, -6.31, -6.42], "r²SCAN+rVV10": [-5.37, -6.02, -6.15, -6.26], "optB88-vdW": [-5.64, -6.3, -6.43, -6.54], "RPBE": [-4.35, -5.0, -5.13, -5.24]}, "agreement": "The functionals agree on the sign at 300 °C, where they differ by up to 1.30 eV, or 22% of its mean size."}, "NH3": {"reaction": "NH3(g) → 3/2 H2(g) + 1/2 N2(g)", "electronic energy, and free energy at 200, 300 and 400 °C with each gas at 1 bar, in eV": {"rev-vdW-DF2": [0.84, -0.01, -0.12, -0.24], "r²SCAN+rVV10": [0.99, 0.14, 0.03, -0.09], "optB88-vdW": [0.77, -0.08, -0.19, -0.31], "RPBE": [0.8, -0.05, -0.16, -0.28]}, "agreement": "The functionals disagree on the sign at 300 °C, where they differ by up to 0.22 eV, or 176% of its mean size."}, "H2": "none"}, "decomposition_in_the_gas": {"method": "Single points in Gaussian bases in our DFT code, on PBE0-D3(BJ) structures, for the single steps that a search with the learned potential OrbMol-v2 found likeliest. Saddles have transition-state theory's rates, and bonds that break without one a ceiling, from rejoining at every collision. The rates are for 10 Pa of the vapour in 100 Pa of N2, and are forward ones alone, so less is lost where the products rejoin. Surfaces, chains and routes of several steps aren't counted, and can be far faster. Against 5 measured rates of silanes' and aluminium alkyls' eliminations at high pressure, the rates were off by a mean factor of 18.1 in ωB97M-V, 19.8 in PBE0-D3(BJ) and 86.0 in r²SCAN-D4. As free-energy barriers, in ωB97M-V, 8 differences between them of over 0.2 eV (0.68 on average) were 29% off, and 100% had the right sign. So ωB97M-V missed our pass mark (tenfold, with differences under 50% off and 85% right in sign). No transition metal's rate was checked, nor the slowing at low pressure. These rates aren't in the simulation.", "NiCp2": {"fastest_at_400_°C": "NiCp2 → NiCp + Cp", "doubts": ["Some of these results are doubtful; see the notes after them."], "log10 of a ceiling on the calculated channels' forward rate per second at 200, 300 and 400 °C": {"ωB97M-V": [-16.3, -10.0, -5.5], "PBE0-D3(BJ)": [-17.3, -10.8, -6.2], "r²SCAN-D4": [-20.6, -13.5, -8.5], "ωB97M(2)": [-19.8, -12.8, -7.9], "CCSD(T)": [-20.6, -13.5, -8.5]}, "notes_on_the_results": {"doubts": ["ωB97M-V's energy of NiCp2 → NiCp + Cp is 38 kJ/mol below CCSD(T)'s 390 (both electronic), so the main value is unsure."]}}, "NH3": {"fastest_at_400_°C": "NH3 → NH2 + H", "log10 of a ceiling on the calculated channels' forward rate per second at 200, 300 and 400 °C": {"ωB97M-V": [-38.2, -29.6, -23.6], "PBE0-D3(BJ)": [-36.8, -28.6, -22.7], "r²SCAN-D4": [-36.3, -28.1, -22.3], "ωB97M(2)": [-38.4, -29.8, -23.8], "CCSD(T)": [-37.9, -29.4, -23.5]}}, "H2": {"fastest_at_400_°C": "H2 → 2 H", "log10 of a ceiling on the calculated channels' forward rate per second at 200, 300 and 400 °C": {"ωB97M-V": [-39.8, -31.6, -25.8], "PBE0-D3(BJ)": [-38.0, -30.1, -24.5], "r²SCAN-D4": [-39.4, -31.3, -25.6], "ωB97M(2)": [-39.8, -31.6, -25.8], "CCSD(T)": [-40.2, -31.9, -26.1]}}}}, "simulated_growth": {"about": "Simulated every 25 °C. Growth is the metal's atoms a nm² in the last cycle, and counts from 0.15. It's unlimited, as in chemical vapour deposition, if it's over 30 or if a dose of the precursor by itself still deposits over a quarter as much after 200 to 1,900 s of it, on the shared steps, which lack any traps or routes that this cycle's add. That deposit may then still be changing, by tenfold or more. What one reactant deposits otherwise is named at about that share, and etching is a net loss of the metal. Such rates assume an endless supply of gas. Self-limited growth needn't be saturated, since the cycle may clear the residues that stop a reactant by itself. A window is where growth is self-limited, the metal's share of the deposit is within 9 at.% of the film's, the precursor doesn't go on depositing with its residues, and no foreign solid is named. One is named only if it's favoured at the end of every dose (in unlimited growth, of the precursor's), among the elements and the incomplete set of compounds, nearly all binary, that were calculated. The face also has to hold over one atom a nm² of each of its foreign elements, even if only in whole ligands, so a solid may be favoured within a window too. Of several, the one that gains most for each of its atoms is named, though another may be more stable. All four functionals put every checked deposition from a halide, a carbonyl or RuO4 too far uphill, by about half of its enthalpy's mean size, so a lack of growth, or etching, may be false even where they agree.", "doubt": "The precursor's carbon has no sink in the model's main runs, so any that stays shuts the face, and limits the growth by assumption. A lack of deposition by the precursor alone, or a window's upper end, is therefore no sign that it's stable. In the other limit, if its carbon can also become graphite with no barrier, which may be too easy, the precursor alone first goes on depositing at 275 °C in rev-vdW-DF2. Only bare C atoms and chains become graphite, so any other fragments can jam the face, and delay that by over 100 K. ", "rev-vdW-DF2": {"outcomes": {"50 to 100 °C": "self-limited growth, with solid C favoured", "125 to 175 °C": "no growth of Ni, with solid C favoured", "200 to 250 °C": "self-limited growth, with solid C favoured", "275 to 650 °C": "self-limited growth"}, "°C": [100, 150, 200, 250, 300, 350, 400], "Ni in a cycle": [0.16, 0.075, 0.26, 1.4, 1.7, 1.7, 1.7], "Ni from the precursor alone, with no sink for its carbon": [0, 0, 0, 0, 0, 0, 0], "Ni from the precursor alone, if its residues can form solids, and its carbon graphite, with no barrier": [0, 0, 0, 0, 2.0, 6.4, 100], "still_changing_in_the_last_cycle": "75 to 100 °C", "earlier_cycles_that_did_grow_where_the_last_doesn't,_if_ten_or_more": {"125 °C": 23}, "C left in broken ligands by its first dose": [15, 16, 16, 17, 17, 17, 17]}, "r²SCAN+rVV10": {"outcomes": {"50 °C": "self-limited growth, with solid C favoured", "75 to 100 °C": "self-limited growth", "125 °C": "self-limited growth, with solid C favoured", "150 °C": "self-limited growth", "175 to 225 °C": "self-limited growth, with solid C favoured", "250 to 650 °C": "self-limited growth"}, "°C": [100, 150, 200, 250, 300, 350, 400], "Ni in a cycle": [0.49, 0.42, 1.7, 1.7, 1.7, 1.7], "Ni from the precursor alone, with no sink for its carbon": [0.0055, 0, 0, 0, 0, 0, 0], "Ni from the precursor alone, if its residues can form solids, and its carbon graphite, with no barrier": [0.0056, 0, 0, 1.1, 3.1, 33, 460], "C left in broken ligands by its first dose": [13, 16, 17, 17, 17, 17, 17]}, "optB88-vdW": {"outcomes": {"50 to 125 °C": "no growth of Ni, with solid C favoured", "150 to 250 °C": "self-limited growth, with solid C favoured", "275 to 650 °C": "self-limited growth"}, "°C": [100, 150, 200, 250, 300, 350, 400], "Ni in a cycle": [0.11, 0.2, 0.33, 0.81, 1.6, 1.7, 1.7], "Ni from the precursor alone, with no sink for its carbon": [0, 0, 0, 0, 0, 0, 0], "Ni from the precursor alone, if its residues can form solids, and its carbon graphite, with no barrier": [0, 0, 0, 0, 1.9, 6.5, 92], "C left in broken ligands by its first dose": [14, 16, 16, 16, 16, 17, 17], "at_125_°C_where_the_cycles_give_no_growth": {"left_on_each_nm2": {"NH*": 4.6, "CCHCHC*": 1.7, "CCHCCHC*": 1.1, "CHCCHC*": 0.75}, "most_limiting_step": "CpH* → CpH(g), in the dose and purge of H2. Its barrier on the bare face is 1.64 eV. Made ten times faster both ways, it raises the growth a few cycles later from 0.11 to 0.24, the most of 16 tried that pile up no residue. Over the last 20 of 200 more cycles the mean growth is 0.2 with that haste, and 0.11 without."}}, "RPBE": {"outcomes": {"50 to 650 °C": "no growth of Ni"}, "°C": [100, 150, 200, 250, 300, 350, 400], "Ni in a cycle": [0, 0, 0, 0, 0, 0, 0], "Ni from the precursor alone, with no sink for its carbon": [0, 0, 0, 0, 0, 0, 0], "Ni from the precursor alone, if its residues can form solids, and its carbon graphite, with no barrier": [0, 0, 0, 0, 0, 0, 0], "C left in broken ligands by its first dose": [0, 0, 0, 0, 0, 0, 0], "at_400_°C_where_the_cycles_give_no_growth": {"left_on_each_nm2": {"N*": 0.092}, "most_limiting_step": "NiCp2* → Ni(Cp)* + (Cp)*, in the dose and purge of NiCp2. Its barrier on the bare face is 0.67 eV. Made ten times faster both ways, it raises the growth a few cycles later from 6.3e-06 to 5.7e-05, the most of 38 tried that pile up no residue. Over the last 20 of 200 more cycles the mean growth is 5.7e-05 with that haste, and 6.3e-06 without."}}, "rev-vdW-DF2, if every adsorbate crowds every other": {"50 °C": "self-limited growth", "75 to 250 °C": "self-limited growth, with solid C favoured", "275 to 650 °C": "self-limited growth"}}, "one_simulated_cycle": {"about": "Cycle 3 of rev-vdW-DF2's simulation at 350 °C, on each nm². Only the largest amounts are given.", "doses": [{"dose": "NiCp2", "gases_given_off_less_taken_up": {"H2(g)": 4.7, "NiCp2(g)": -1.7}, "left_after_its_purge": {"CCHCHC*": 1.6, "CHCCHC*": 1.1, "CCHCCHC*": 0.8, "CCHC*": 0.7, "N*": 0.48}}, {"dose": "NH3", "gases_given_off_less_taken_up": {"H2(g)": 160, "NH3(g)": -110, "N2(g)": 44, "HCN(g)": 17}, "left_after_its_purge": {"N*": 4.5, "CN*": 0.14}}, {"dose": "H2", "gases_given_off_less_taken_up": {"H2(g)": -6.0, "NH3(g)": 4.0, "HCN(g)": 0.14}, "left_after_its_purge": {"N*": 0.49}}]}, "simulated_window_up_to_400_°C": {"rev-vdW-DF2": "275 to 400 °C", "r²SCAN+rVV10": "75 to 100, 150 and 250 to 400 °C", "optB88-vdW": "275 to 400 °C", "RPBE": "none", "agreement": "The functionals disagree on whether there is one.", "rev-vdW-DF2, if every adsorbate crowds every other": "50 and 275 to 400 °C", "what the precursor's own deposition leaves of each window if its carbon can also become graphite with no barrier": {"rev-vdW-DF2": "none", "r²SCAN+rVV10": "75 to 100 and 150 °C", "optB88-vdW": "none"}, "caveat": "Within rev-vdW-DF2's window, a long dose of the precursor by itself favours solid C. It might go on decomposing on that solid, which the model can't show, so a real window may end far lower.", "solids_within_a_cycle": "At 350 °C rev-vdW-DF2 favours solid C after NiCp2, by 1.06 eV an atom; and Ni3N (which is unstable to its elements at 300 °C, and so stands for an impure film) after NH3, by 0.05 eV an atom. The model keeps such atoms on top, for another dose to remove, so a real film may be less pure, or that solid.", "self-limited growth, without the window's other conditions": {"rev-vdW-DF2": "50 to 100 and 200 to 400 °C", "r²SCAN+rVV10": "50 to 400 °C", "optB88-vdW": "150 to 400 °C", "RPBE": "none"}}}